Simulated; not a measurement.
{"formula": "Fe5CoPt4", "space_group": "Pmmm", "property": "magnetocrystalline anisotropy and orbital moments", "method": {"name": "r²SCAN with spin–orbit coupling, in the projected form, by second variation, summed by tetrahedra", "program": "dft", "known_error": "On 20 ferromagnetic metals in our tests, given their measured structures and orders, it had the measured easy direction for 16 and the anisotropy constant within a factor of two for 10, but another order can reverse its sign. r²SCAN has no unique form for spins that can tilt. On 60 random magnets with small cells, in the DFT code but with smearing, older PAW data and coarser k-meshes, the spin–orbit part in its multicollinear form, which we trust less, differed from the projected form's by a median of 21%, and had the other sign for 6. In the projected form, second variation came within 10% of self-consistent runs for 56 of the 58 of those that had both."}, "notes": ["The anisotropy field is 2K/M, the magnetic hardness is √(K/μ₀M²), and the bound on the energy product is for a coercivity as large as that field.", "With so heavy an element, second variation can be a third off a self-consistent result.", "The anisotropy is for 0 K, and includes the dipolar energy. We haven't tested the orbital moments against measurements.", "An element's sites are numbered as they come in the structure.", "The remaining notes are on the crystal's structure and ground state.", "r²SCAN puts the magnetic metals Cr, Fe and Co too low in energy beside many of their compounds, so one that has been made can seem unstable, most of all where that element is among its competing phases.", "r²SCAN can give a metal moments that are too large, or that the real one lacks, and can choose the wrong order."], "structure": {"cell": {"a": 2.747, "b": 3.594, "c": 13.674}, "sites": [["Fe", "1a", 0, 0, 0], ["Fe", "2q", 0, 0, 0.2059], ["Fe", "2q", 0, 0, 0.4103], ["Co", "1h", 0.5, 0.5, 0.5], ["Pt", "2t", 0.5, 0.5, 0.1018], ["Pt", "2t", 0.5, 0.5, 0.3063]], "relaxed_in": "r²SCAN", "starting_structure": "a calculated one from the Alexandria database"}, "values": {"anisotropy_constant_MJ_per_m3": 4.46, "anisotropy_energy_meV_per_magnetic_atom": 0.63, "easy_axis": "b", "hard_axis": "c", "direction_is_clear_of_the_k_point_error": true, "anisotropy_field_T": 6.8, "magnetic_hardness_parameter": 1.43, "bound_on_the_energy_product_kJ_per_m3": 547, "spin_magnetisation_T": 1.66, "orbital_moments_μB": {"spins along b": {"Fe1": 0.06, "Fe2": 0.064, "Fe3": 0.068, "Co": 0.071, "Pt1": 0.09, "Pt2": 0.085}, "spins along a": {"Fe1": 0.065, "Fe2": 0.069, "Fe3": 0.067, "Co": 0.059, "Pt1": 0.091, "Pt2": 0.089}}}, "ground_state": {"method": "r²SCAN", "program": "dft", "energy_above_hull_meV_per_atom": 51, "magnetic_order": "ferromagnetic"}, "notes_on_the_results": {"notes": ["Spin–orbit coupling is added to the collinear state by second variation. In r²SCAN the spin moments within atomic spheres are Fe1 3.32, Fe2 3.30, Fe3 3.17, Co 1.92, Pt1 0.45, Pt2 0.41 μB. The magnetic atoms are taken to be those of Fe1, Fe2, Fe3 and Co.", "The easiest direction is b. Spins along a cost 0.63 meV per magnetic atom more, and along c, the hardest, 0.70. The barrier between the first two is K = 4.46 MJ/m³, to within about 0.15 from the k-points and how they are summed.", "In meV per magnetic atom, the energy along a less that along b is made of +0.66 from spin–orbit coupling in second variation with smearing, −0.01 from removing the smearing and −0.02 from the dipolar fields between the atoms (without a sample's shape). Half the change in each element's spin–orbit energy is Fe −0.24, Co +0.07, Pt +0.77. That splits what two elements cause together equally between them, and would add up to the first part if second order were exact.", "Orbital moments are means over a site's atoms, projected on orthogonalised (Löwdin) atomic orbitals, in second variation, and positive where parallel to the atom's spin.", "The dipolar part is summed over the spin density of the run without spin–orbit coupling. It leaves out each atom's field on itself, taking an atom to be all the points that lie nearest to it.", "In its projected form, r²SCAN sees the spin density only along the direction that is being tested, so a tilt of the spins away from that direction has no exchange field.", "The finest k-mesh has 7,560 points. The directions' energies are summed on it by tetrahedra, which have no smearing but converge more slowly with the k-mesh. The density, the spin and orbital moments and the elements' shares have a Gaussian smearing of 0.1 eV. The PAW data and the cutoff, of 627 eV, are the defaults of the DFT code."]}, "run_times": {"this_property": ["r²SCAN single point (10 atoms, 280 k-points, spin-polarised): 3.2 min on 8 vCPUs (Intel Xeon).", "NumPy and SciPy, dipolar sum over the spin density: 9 s on 8 vCPUs (Intel Xeon).", "r²SCAN single point with force-theorem magnetic anisotropy, continued from the converged state, 2 runs (10 atoms, 280 k-points, spin-polarised): 11 min (2,240-point k-mesh for the non-self-consistent bands) and 18 min (7,560-point k-mesh for the non-self-consistent bands) on 8 vCPUs (Intel Xeon).", "Together these used 4.4 vCPU-hours."]}}